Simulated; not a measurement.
{"material": "amorphous SiO₂/largely crystalline HfO₂ with an oxide layer of 50% Ga and 50% Gd", "family": "dipole layers between amorphous silica and largely crystalline hafnia", "design": {"dopant": "Ga", "codopant": "Gd", "share": 50}, "added_cations_1e14_per_cm2": {"Ga": 3.63, "Gd": 3.63}, "method": "Learned potentials made this structure. NEP89 quenched the two films, and PET-MAD relaxed them, and then, with every mass set to 25 u, melted the middle of the stack at 5000 K, held it at 3200 K for 4.5 ps, cooled it to 1400 K in 9 ps and then to 100 K, and relaxed it. r²SCAN in VASP at 420 eV (PAW, Γ point, dipole correction) then relaxed it for up to 12 steps, towards 0.12 eV/Å. Atoms tagged 0 stayed where the potentials put them, and those tagged 2 moved as one body. A threshold shift is the vacuum step of a blank, which is the same stack with a layer of HfO₂, less this stack's. The learned potential is poor for open 4f shells, so it melted Y in place of Gd, and only the DFT relaxation tells the two apart. There Gd is trivalent, with its 4f electrons held in the core, so their levels are left out of the gap. Our DFT code has no PAW file of Eu, Gd or Yb with 4f in the core, so VASP calculated these cells. The undoped ones are our DFT code's.", "check_against_measurements": "This method missed its check: for six elements, differences between mean shifts were 0.32 V off, where 0.25 was allowed and predicting no change gives 0.44. That supports a large change's direction, and not its size. The other quantities are unchecked. No measured shift was compared for Ga. Measured with Gd alone, in other stacks: about −0.35 V from a cap of unknown dose, though +0.11 V without the gate's silicon overlayer (Caraveo-Frescas et al., Applied Physics Letters, 2012).", "limits": "There is no silicon channel, gate metal or fixed charge, and the layer was put at the interface by hand. The potentials have no explicit long-range electrostatics. PET-MAD's energies favour large dipoles more than r²SCAN's do, so it probably exaggerates differences between layers. The slab's free faces can set its gap. The melt's height is fixed by an assumed volume for each oxide, which the added thickness mostly repeats.", "note": "This is one small glass. Its step scatters from glass to glass by 0.6 to 1.2 V, depending on the layer, so only the mean of many is a prediction. A state's shares are of its weight inside VASP's PAW spheres, and another division would give other shares.", "zero_of_the_shifts": "The blank only adds HfO₂ to HfO₂, which should shift nothing, yet its vacuum step lies 0.26 ± 0.05 V from that of the stack with no layer, for an unknown cause. So the zero of these shifts is unsure by about that much, and those from the blank were mostly more negative than the measured ones. This layer's mean shift is negative from the blank and positive from the stack with no layer, so the calculation doesn't show which way it moves a threshold.", "threshold_shift_of_all_cells_V": {"mean": -0.247, "standard_error": 0.072, "cells": 127, "mean_from_the_stack_with_no_layer": 0.017}, "r2SCAN": {"vacuum_step_hafnia_less_silica_eV": -1.938, "slab_gap_eV": 4.336, "highest_filled_state_shares": {"Si": 0.0, "O": 0.95, "Hf": 0.03, "Ga": 0.01, "Gd": 0.01}, "lowest_empty_state_shares": {"Si": 0.02, "O": 0.28, "Hf": 0.34, "Ga": 0.18, "Gd": 0.17}, "threshold_shift_V": -0.204, "largest_force_left_eV_per_angstrom": 0.513, "dopants": {"Ga": {"effective_coordination_number": 3.84, "oxygen_bond_angstrom": 1.856, "share_of_its_oxygens_on_Si": 0.43, "share_of_its_oxygens_on_Hf": 0.43}, "Gd": {"effective_coordination_number": 5.99, "oxygen_bond_angstrom": 2.338, "share_of_its_oxygens_on_Si": 0.22, "share_of_its_oxygens_on_Hf": 0.74}}, "Si_O_Si_bridges": 43, "oxygens_on_one_Si": 10, "O_O_bonds": 0}, "structure_from_the_learned_potentials": {"cell_angstrom": [10.5, 10.5, 29.0], "elements": "Si Si O O O Si O Si Si O O Si O O Si O O O O O O Si O O Si Si Si Si O O O Si O O O O Si O Si O O O O O Si O O O Si O O Si O Si O O Si O O O Si O Si O O O O O Si O Si O Hf O Hf O O O O O O O O O Hf Hf Hf Hf O O O O O O O Hf Hf Hf O O O O O Hf Hf O O O O Hf O Hf O O O Hf O Hf Hf O Hf O O Hf O O O O Hf Hf Hf O Hf O O O O O Hf O Hf O O O O Ga O O O O O O Gd Gd Ga O O Ga O O Gd Ga Gd O", "tags": "11010011101110000100101101000010011000100000001101111100010111110011101111111111112121212122211211222122222122221212212212121221212111212111122211111111111111111111", "positions_angstrom": [[8.91, 5.407, 12.314], [5.739, 7.545, 9.535], [6.332, 1.3, 5.208], [4.06, 1.977, 11.81], [5.314, 8.679, 8.415], [4.929, 1.329, 6.061], [8.319, 2.757, 11.201], [7.449, 3.845, 10.446], [3.585, 5.654, 13.297], [9.841, 3.925, 6.935], [5.894, 3.432, 10.625], [8.76, 1.32, 11.733], [1.272, 3.427, 11.42], [1.359, 10.039, 5.454], [8.41, 9.022, 7.402], [3.289, 8.158, 5.634], [5.456, 6.79, 6.431], [7.703, 5.22, 11.262], [3.045, 9.826, 7.647], [9.927, 9.384, 6.973], [4.496, 6.609, 10.027], [8.284, 3.799, 7.396], [2.165, 1.312, 10.107], [2.844, 10.106, 11.996], [10.483, 0.13, 6.099], [8.883, 8.212, 13.19], [7.74, 1.018, 5.982], [6.879, 6.454, 7.125], [4.402, 2.863, 6.141], [0.426, 1.409, 6.97], [10.282, 1.24, 11.111], [3.821, 6.833, 6.414], [3.861, 0.31, 5.371], [8.596, 1.268, 13.338], [8.549, 6.63, 13.256], [8.003, 7.577, 6.797], [0.567, 2.962, 7.361], [3.082, 6.84, 7.892], [0.871, 2.224, 10.398], [7.867, 2.301, 6.968], [8.279, 9.181, 8.994], [9.19, 0.723, 5.228], [6.716, 6.516, 8.745], [3.444, 5.372, 5.787], [4.472, 10.071, 8.42], [1.948, 3.514, 6.786], [0.731, 3.265, 14.524], [4.384, 0.035, 9.952], [2.856, 9.693, 6.017], [0.698, 7.826, 18.232], [8.975, 4.141, 13.376], [3.412, 5.807, 9.094], [6.511, 8.33, 10.715], [9.772, 3.962, 14.764], [8.104, 3.951, 8.988], [0.556, 2.949, 8.979], [3.469, 4.04, 6.737], [10.354, 8.378, 13.823], [7.447, 10.14, 6.764], [7.614, 8.97, 13.822], [5.13, 3.178, 12.052], [2.246, 8.295, 16.22], [1.326, 5.044, 11.35], [10.297, 5.564, 11.475], [3.98, 4.497, 8.242], [5.157, 0.792, 7.595], [2.105, 5.48, 9.984], [7.76, 0.246, 11.015], [3.38, 0.746, 10.994], [7.414, 4.981, 6.7], [7.901, 9.197, 10.574], [8.996, 8.573, 11.584], [7.704, 6.477, 19.562], [2.608, 2.442, 16.265], [7.78, 1.44, 19.708], [4.28, 5.01, 17.9], [1.007, 10.496, 17.97], [4.31, 2.429, 18.227], [5.957, 5.251, 19.878], [4.564, 10.24, 14.556], [6.01, 3.073, 16.183], [9.527, 2.487, 20.204], [2.46, 9.496, 23.784], [4.097, 7.669, 18.183], [2.458, 2.812, 22.258], [0.728, 1.294, 19.621], [5.957, 8.061, 22.264], [9.585, 9.037, 18.198], [4.208, 6.658, 21.778], [5.967, 2.538, 20.123], [9.459, 9.493, 23.789], [7.708, 9.18, 21.971], [2.457, 1.436, 23.731], [1.649, 4.964, 17.048], [5.711, 8.274, 16.248], [4.21, 0.147, 23.356], [2.588, 3.693, 18.277], [6.044, 3.836, 18.195], [2.458, 6.687, 23.734], [0.708, 9.18, 21.968], [0.711, 6.659, 21.777], [7.761, 8.133, 18.185], [0.708, 3.93, 21.966], [5.958, 2.813, 22.258], [7.709, 0.146, 23.357], [2.456, 4.245, 23.785], [7.707, 6.66, 21.778], [2.36, 5.238, 19.675], [4.207, 1.409, 21.774], [7.709, 5.396, 23.357], [0.711, 1.408, 21.773], [9.458, 2.812, 22.258], [9.462, 7.832, 20.143], [5.96, 4.241, 23.787], [6.196, 0.063, 19.339], [4.208, 5.396, 23.359], [7.71, 1.408, 21.774], [5.815, 8.864, 18.215], [0.709, 5.396, 23.356], [9.459, 6.683, 23.731], [2.444, 9.057, 18.392], [4.209, 3.93, 21.97], [5.905, 7.785, 20.003], [9.458, 8.062, 22.262], [2.563, 10.5, 19.89], [4.212, 9.183, 21.967], [9.458, 1.432, 23.727], [7.746, 2.637, 18.166], [2.46, 8.063, 22.261], [4.313, 1.06, 19.682], [0.709, 0.147, 23.354], [4.098, 7.091, 13.791], [4.211, 6.266, 19.675], [0.648, 2.626, 18.061], [5.958, 9.49, 23.792], [2.463, 7.808, 20.123], [9.459, 4.243, 23.785], [2.432, 2.537, 20.058], [7.315, 2.114, 14.702], [9.319, 0.121, 19.339], [0.705, 6.507, 19.746], [5.96, 1.43, 23.726], [7.709, 3.93, 21.968], [5.956, 6.682, 23.733], [6.685, 0.525, 15.668], [3.017, 10.011, 13.728], [3.419, 4.954, 14.799], [1.599, 10.461, 14.745], [7.444, 5.301, 17.893], [2.111, 5.682, 12.613], [4.172, 10.254, 17.861], [6.058, 2.704, 13.289], [9.364, 4.139, 17.676], [3.9, 6.866, 16.018], [0.704, 8.846, 15.314], [9.75, 5.161, 15.784], [9.072, 2.705, 15.654], [2.038, 4.058, 15.497], [4.457, 4.612, 12.414], [9.82, 9.645, 16.305], [4.555, 1.384, 16.22], [6.247, 9.377, 14.871], [0.526, 1.293, 16.09], [9.571, 5.401, 19.44]]}, "structure_after_r2SCAN": {"cell_angstrom": [10.5, 10.5, 29.0], "elements": "Si Si O O O Si O Si Si O O Si O O Si O O O O O O Si O O Si Si Si Si O O O Si O O O O Si O Si O O O O O Si O O O Si O O Si O Si O O Si O O O Si O Si O O O O O Si O Si O Hf O Hf O O O O O O O O O Hf Hf Hf Hf O O O O O O O Hf Hf Hf O O O O O Hf Hf O O O O Hf O Hf O O O Hf O Hf Hf O Hf O O Hf O O O O Hf Hf Hf O Hf O O O O O Hf O Hf O O O O Ga O O O O O O Gd Gd Ga O O Ga O O Gd Ga Gd O", "tags": "11010011101110000100101101000010011000100000001101111100010111110011101111111111112121212122211211222122222122221212212212121221212111212111122211111111111111111111", "positions_angstrom": [[8.949, 5.348, 12.297], [5.748, 7.548, 9.537], [6.332, 1.3, 5.208], [4.08, 1.994, 11.87], [5.314, 8.679, 8.415], [4.929, 1.329, 6.061], [8.277, 2.68, 11.147], [7.432, 3.82, 10.437], [3.505, 5.808, 13.166], [9.841, 3.925, 6.935], [5.861, 3.469, 10.629], [8.832, 1.274, 11.664], [1.322, 3.396, 11.391], [1.359, 10.039, 5.454], [8.41, 9.022, 7.402], [3.289, 8.158, 5.634], [5.456, 6.79, 6.431], [7.678, 5.157, 11.337], [3.045, 9.826, 7.647], [9.927, 9.384, 6.973], [4.494, 6.613, 10.033], [8.284, 3.799, 7.396], [2.244, 1.275, 10.152], [3.086, 9.962, 11.962], [10.483, 0.13, 6.099], [9.252, 8.135, 13.089], [7.74, 1.018, 5.982], [6.879, 6.454, 7.125], [4.402, 2.863, 6.141], [0.426, 1.409, 6.97], [10.323, 1.212, 11.012], [3.821, 6.833, 6.414], [3.861, 0.31, 5.371], [8.794, 1.291, 13.27], [8.76, 6.595, 13.266], [8.003, 7.577, 6.797], [0.567, 2.962, 7.361], [3.082, 6.84, 7.892], [0.944, 2.189, 10.359], [7.867, 2.301, 6.968], [8.279, 9.181, 8.994], [9.19, 0.723, 5.228], [6.716, 6.516, 8.745], [3.444, 5.372, 5.787], [4.472, 10.071, 8.42], [1.948, 3.514, 6.786], [1.073, 3.214, 14.32], [4.488, 0.101, 9.933], [2.856, 9.693, 6.017], [1.164, 7.728, 18.06], [9.063, 4.078, 13.381], [3.424, 5.809, 9.079], [6.569, 8.265, 10.739], [10.11, 3.869, 14.61], [8.104, 3.951, 8.988], [0.556, 2.949, 8.979], [3.469, 4.04, 6.737], [10.776, 8.226, 13.623], [7.447, 10.14, 6.764], [8.134, 9.03, 13.79], [5.124, 3.222, 12.074], [2.702, 8.185, 16.11], [1.311, 5.002, 11.256], [10.266, 5.46, 11.36], [3.98, 4.497, 8.242], [5.157, 0.792, 7.595], [2.096, 5.46, 9.92], [7.845, 0.121, 11.094], [3.476, 0.71, 11.037], [7.414, 4.981, 6.7], [7.981, 9.1, 10.579], [9.16, 8.414, 11.458], [8.17, 6.416, 19.368], [2.983, 2.653, 16.108], [8.231, 1.372, 19.504], [4.663, 4.957, 17.716], [1.433, 10.342, 17.799], [4.752, 2.351, 18.011], [6.406, 5.192, 19.67], [4.995, 10.062, 14.373], [6.37, 3.161, 16.032], [9.979, 2.411, 19.984], [2.93, 9.392, 23.564], [4.59, 7.62, 18.014], [2.928, 2.707, 22.038], [1.163, 1.156, 19.42], [6.428, 7.956, 22.044], [10.065, 8.93, 18.031], [4.678, 6.553, 21.558], [6.411, 2.459, 19.922], [9.93, 9.388, 23.569], [8.178, 9.075, 21.751], [2.928, 1.331, 23.511], [1.781, 4.892, 17.233], [6.25, 8.266, 16.098], [4.68, 0.042, 23.136], [3.03, 3.597, 18.147], [6.485, 3.783, 18.014], [2.929, 6.582, 23.514], [1.179, 9.075, 21.748], [1.181, 6.554, 21.557], [8.224, 8.075, 18.028], [1.178, 3.825, 21.746], [6.428, 2.708, 22.038], [8.18, 0.041, 23.137], [2.926, 4.14, 23.565], [8.177, 6.555, 21.558], [2.872, 5.134, 19.595], [4.677, 1.304, 21.554], [8.179, 5.291, 23.137], [1.181, 1.303, 21.553], [9.929, 2.707, 22.038], [9.95, 7.766, 19.938], [6.43, 4.136, 23.567], [6.658, 0.006, 19.154], [4.678, 5.291, 23.139], [8.18, 1.303, 21.554], [6.295, 8.821, 18.067], [1.179, 5.291, 23.136], [9.929, 6.578, 23.511], [2.903, 8.971, 18.223], [4.679, 3.826, 21.75], [6.376, 7.717, 19.828], [9.929, 7.957, 22.042], [3.021, 10.42, 19.694], [4.682, 9.078, 21.747], [9.929, 1.327, 23.507], [8.152, 2.577, 17.984], [2.93, 7.958, 22.041], [4.764, 0.989, 19.456], [1.18, 0.042, 23.134], [3.944, 7.373, 13.509], [4.662, 6.193, 19.49], [1.105, 2.427, 17.873], [6.428, 9.385, 23.572], [2.928, 7.707, 19.917], [9.929, 4.138, 23.565], [2.9, 2.435, 19.852], [7.592, 2.277, 14.55], [9.754, 0.058, 19.11], [1.201, 6.36, 19.517], [6.43, 1.326, 23.506], [8.179, 3.826, 21.748], [6.426, 6.577, 23.513], [7.025, 0.654, 15.497], [3.519, 9.397, 13.576], [3.396, 5.267, 14.727], [2.151, 10.267, 14.62], [7.913, 5.235, 17.718], [2.047, 5.725, 12.507], [4.615, 10.187, 17.677], [6.117, 2.761, 13.282], [9.867, 4.041, 17.561], [4.441, 6.919, 15.867], [1.138, 8.724, 15.135], [10.342, 5.102, 15.591], [9.421, 2.671, 15.537], [2.103, 4.244, 15.501], [4.452, 4.689, 12.447], [10.251, 9.524, 16.117], [4.846, 1.371, 15.923], [6.713, 9.463, 14.747], [0.956, 1.159, 15.854], [10.0, 5.34, 19.33]]}, "run_times": ["melt and quench of 2 cells with the learned potential PET-MAD, 64 runs (164 atoms): 2,057 to 6,006 s each on 4 vCPUs (AMD EPYC, Intel Xeon).", "r²SCAN relaxation in VASP, 128 runs (164 atoms): 803 to 10,857 s each on 16 vCPUs (AMD EPYC, Intel Xeon).", "HSE06 single point in VASP, 4 runs (164 atoms): 1,574 to 2,315 s each on 16 vCPUs (AMD EPYC, Intel Xeon)."]}